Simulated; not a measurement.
{"formula": "CsTbS2", "space_group": "P6_3/mmc", "property": "infrared spectrum", "method": {"name": "r²SCAN+rVV10, from the harmonic vibrations at Γ and the Born charges, with the response to a field in r²SCAN", "program": "our DFT code", "known_error": "In our tests of r²SCAN on 200 measured infrared and Raman lines of 41 crystals, half of the frequencies were within 1.6% and nine in ten within 7%, soft ones worst, but no intensity was compared with a measurement; none of those tests used our PAW files with 4f in the core."}, "notes": ["By symmetry, the optical modes are A1g + E1g + 2E2g, seen in Raman spectra alone; 2A2u + 2E1u, seen in infrared spectra alone; and 2B1g + 2B2u + 2E2u, seen in neither.", "Only a few kinds of bond are examined in naming a mode's motion, so it may also stretch others.", "The lines are at their harmonic, transverse frequencies. Stability away from Γ wasn't calculated. Intensities are areas, averaged over directions and for a mole of the formula as it's written. A relative one has the largest as 100, and is null where symmetry forbids the line. Brackets give the direction of the field that is absorbed. Only the main shares of the kinetic energy are given.", "The remaining notes are on the crystal's structure and ground state.", "Tb is calculated as trivalent, with its 4f electrons held in the core, so their moment and levels are left out. Its PAW file is pslibrary's, regenerated with an added f projector that was set by agreement with VASP.", "The gap in r²SCAN+rVV10 is usually too narrow, but the 4f levels that are left out, above all Pr's and Tb's, can really lie inside a wide gap, and make the real one narrower still."], "values": {"infrared_active_lines": 4, "strongest_line_cm-1": 174, "its_intensity_km_per_mol": 1111, "total_intensity_km_per_mol": 1443, "highest_polar_longitudinal_frequency_cm-1": 292, "lines": [{"frequency_cm-1": 38, "symmetry": "E2u", "relative_intensity": null, "raman_active": false, "kinetic_energy": "Tb 78%, S 22%"}, {"frequency_cm-1": 50, "symmetry": "E2g", "relative_intensity": null, "raman_active": true, "kinetic_energy": "Cs 99%"}, {"frequency_cm-1": 63, "symmetry": "E1u (⊥ c)", "relative_intensity": 0, "raman_active": false, "kinetic_energy": "Cs 61%, Tb 35%"}, {"frequency_cm-1": 75, "symmetry": "B2u", "relative_intensity": null, "raman_active": false, "kinetic_energy": "Tb 79%, S 21%"}, {"frequency_cm-1": 92, "symmetry": "B1g", "relative_intensity": null, "raman_active": false, "kinetic_energy": "Cs 97%"}, {"frequency_cm-1": 108, "symmetry": "A2u (∥ c)", "relative_intensity": 5, "raman_active": false, "kinetic_energy": "Cs 63%, Tb 25%"}, {"frequency_cm-1": 173, "symmetry": "E2u", "relative_intensity": null, "raman_active": false, "kinetic_energy": "S 78%, Tb 22%", "motion": "stretches Tb–S"}, {"frequency_cm-1": 174, "symmetry": "E1u (⊥ c)", "relative_intensity": 100, "raman_active": false, "kinetic_energy": "S 78%, Tb 21%", "motion": "stretches Tb–S"}, {"frequency_cm-1": 214, "symmetry": "E1g", "relative_intensity": null, "raman_active": true, "kinetic_energy": "S 100%", "motion": "stretches Tb–S"}, {"frequency_cm-1": 215, "symmetry": "E2g", "relative_intensity": null, "raman_active": true, "kinetic_energy": "S 99%", "motion": "stretches Tb–S"}, {"frequency_cm-1": 235, "symmetry": "A2u (∥ c)", "relative_intensity": 25, "raman_active": false, "kinetic_energy": "S 70%, Tb 30%", "motion": "stretches Tb–S"}, {"frequency_cm-1": 277, "symmetry": "A1g", "relative_intensity": null, "raman_active": true, "kinetic_energy": "S 100%", "motion": "stretches Tb–S"}, {"frequency_cm-1": 282, "symmetry": "B1g", "relative_intensity": null, "raman_active": false, "kinetic_energy": "S 97%"}, {"frequency_cm-1": 289, "symmetry": "B2u", "relative_intensity": null, "raman_active": false, "kinetic_energy": "S 79%, Tb 21%", "motion": "stretches Tb–S"}]}, "structure": {"cell": {"a": 4.072, "c": 16.019}, "sites": [["Cs", "2c", "1/3", "2/3", 0.25], ["Tb", "2a", 0, 0, 0], ["S", "4f", "1/3", "2/3", 0.5921]], "relaxed_in": "r²SCAN+rVV10", "starting_structure": "a calculated one from the Materials Project"}, "ground_state": {"method": "r²SCAN+rVV10", "program": "our DFT code", "energy_above_hull_meV_per_atom": 0, "magnetic_order_without_4f_moments": "none"}, "notes_on_the_results": {"notes": ["The Born charges, as means over directions and each element's atoms, are 1.40 for Cs, 3.57 for Tb and −2.49 for S. A line's dipole needn't follow from the mean Born charges, since their principal values run from 1.04 to 2.11 for Cs and from 2.11 to 4.30 for Tb."]}, "run_times": {"this_property": ["Our DFT code, r²SCAN+rVV10 finite-difference Γ-point phonons with their ground state (8 atoms, 72 k-points): 1.9 min on 16 vCPUs (Intel Xeon).", "Our DFT code, r²SCAN DFPT permittivity and Born charges with their ground state (8 atoms, 72 k-points, 72-point k-mesh for the field's response in a reduced basis, 200-point k-mesh for the sum of the electric susceptibility): 4.8 min on 4 vCPUs (AMD EPYC 7R43).", "Together these used 51 vCPU-minutes."]}}